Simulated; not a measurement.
{"formula": "MnHg", "space_group": "Pm-3m", "property": "relaxed structure and formation energy", "method": {"name": "r²SCAN", "program": "our DFT code", "known_error": "On magnetic metals in our tests, it missed measured formation enthalpies by 0.08 eV per atom and volumes by 2% on average. Its competing phases and elements may have used any of our builds. Put on one zero, their energies agreed within 0.13 meV per atom in nine of ten, but about one magnetic run in fifty ended in another state."}, "notes": ["A learned potential took the relaxation's first steps, and DFT finished it. No distortion of lower symmetry was looked for, except any that an order of spins or orbitals brings, so the crystal may be unstable against one.", "The values with spin–orbit coupling rest on a further run, with no atom moved and the spins started along c. All the others leave it out. In our tests on six compounds, our DFT code and VASP differed by 0.01 eV per atom on average in the coupling's effect on the formation energy.", "The hull is built from a list of measured and predicted phases of these elements, in the same method. Most of those were relaxed by a learned potential and then loosely by DFT, which in a few left the potential's cell as it was.", "In our tests the cohesive energies of 22 transition metals missed by 0.4 eV per atom on average, and a compound carries its elements' errors in proportion.", "The states at the Fermi level are averaged over about 0.1 eV.", "Our list of phases has no other structure of this formula, so none was compared.", "r²SCAN can give a metal moments that are too large, or that the real one lacks, and can choose the wrong order.", "r²SCAN's large moments on Mn made several metals' volumes over 5% too large in our tests."], "structure": {"cell": {"a": 3.317}, "sites": [["Mn", "1a", 0, 0, 0], ["Hg", "1b", 0.5, 0.5, 0.5]], "relaxed_in": "r²SCAN", "before_relaxation": {"source": "a measured one from the Crystallography Open Database", "space_group": "Pm-3m", "cell": {"a": 3.315}, "sites": [["Mn", "1a", 0, 0, 0], ["Hg", "1b", 0.5, 0.5, 0.5]]}}, "values": {"formation_energy_eV_per_atom": 0.041, "energy_above_hull_meV_per_atom": 41, "cohesive_energy_eV_per_atom": 1.8, "band_gap_eV": 0.0, "states_at_fermi_level_per_eV_per_atom": 0.46, "unenhanced_sommerfeld_coefficient_mJ_per_K2_per_mol_of_atoms": 1.08, "density_g_per_cm3": 11.62, "volume_Å3_per_atom": 18.25, "magnetic_order": "antiferromagnetic", "kind_of_order_is_decided_in_this_method": true, "net_moment_μB_per_formula_unit": 0.0, "formation_energy_with_spin_orbit_eV_per_atom": -0.019, "band_gap_with_spin_orbit_eV": 0.0, "states_at_fermi_level_with_spin_orbit_per_eV_per_atom": 0.4, "dimensions_of_bonding": 3, "is_polar": false, "nearest_neighbours_Å": {"Mn–Hg": 2.87}, "neighbours": {"Mn": "8 Hg at 2.87 Å and 6 Mn at 3.32 Å", "Hg": "8 Mn at 2.87 Å and 6 Hg at 3.32 Å"}, "lowest_mixture_of_other_formulas": [{"formula": "Hg", "share_of_atoms": 0.5}, {"formula": "Mn", "share_of_atoms": 0.5}], "energy_above_that_mixture_meV_per_atom": 41}, "measured": ["Measured at an unlisted temperature: a = 3.315 Å (Monatshefte für Chemie 86, 186, 1955; COD 1522376). The relaxed volume is 0.2% larger.", "Measured: band gap 0 eV (metallic, no gap).", "Measured: formation enthalpy -1 kcal/mol.", "Measured: volume 18.38 Å³/atom (diffraction).", "Measured: volume 18.21 Å³/atom (diffraction)."], "notes_on_the_results": {"notes": ["The formation energy is relative to antiferromagnetic δ-Mn (lower in r²SCAN than its usual form) and solid Hg.", "The relaxed crystal is itself among the listed phases, one from the Materials Project, and the Materials Project or the COD lists a sample in its space group."]}, "run_times": {"relaxation_and_ground_state": ["Our DFT code, r²SCAN single point, 5 runs (spin-polarised): from 3 s (2 atoms, 256 k-points) to 7 s (4 atoms, 1,024 k-points, light settings) on 4 vCPUs, summing to 27 s.", "Our DFT code, r²SCAN relaxation, 3 runs (spin-polarised): from 4 s (2 atoms, 2,916 k-points, 5 steps) to 8 s (2 atoms, 5,488 k-points, 4 steps) on 4 vCPUs, summing to 18 s.", "Our DFT code, r²SCAN relaxation (4 atoms, 14×14×14 k-mesh, spin-polarised, 4 steps): 7 s on 16 vCPUs (AMD EPYC).", "Our DFT code, r²SCAN single point with band energies (4 atoms, 14×14×14 k-mesh, bands at 108 k-points, spin-polarised): 15 s on 4 vCPUs (AMD EPYC).", "Our DFT code, r²SCAN single point with density of states (4 atoms, 12×12×12 k-mesh, spin-polarised): 6 s on 4 vCPUs (AMD EPYC).", "Our DFT code, r²SCAN+SOC single point with density of states (4 atoms, 12×12×12 k-mesh): 52 s on 16 vCPUs (AMD EPYC).", "Together these used 20 vCPU-minutes."]}}